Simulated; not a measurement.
{"formula": "LiBaZr2F11", "space_group": "I4/m", "property": "infrared spectrum", "method": {"name": "r²SCAN, from the harmonic vibrations at Γ and the Born charges", "program": "dft", "known_error": "In our tests of r²SCAN on 200 measured infrared and Raman lines of 41 crystals, half of the frequencies were within 1.6% and nine in ten within 7%, soft ones worst, but no intensity was compared with a measurement."}, "notes": ["By symmetry, the optical modes are 11Ag + 11Bg + 10Eg, seen in Raman spectra alone; 10Au + 13Eu, seen in infrared spectra alone; and 9Bu, seen in neither.", "Only a few kinds of bond are examined in naming a mode's motion, so it may also stretch others.", "The lines are at their harmonic, transverse frequencies. Stability away from Γ wasn't calculated. Intensities are areas, averaged over directions and for a mole of the formula as it's written. A relative one has the largest as 100, and is null where symmetry forbids the line. Brackets give the direction of the field that is absorbed. Only the main shares of the kinetic energy are given.", "The remaining notes are on the crystal's structure and ground state.", "The gap of a halide in r²SCAN is typically 25 to 35% too narrow, by our tests."], "caution": "Some of these results are doubtful; see the notes after them.", "values": {"infrared_active_lines": 23, "strongest_line_cm-1": 231, "its_intensity_km_per_mol": 914, "total_intensity_km_per_mol": 5182, "highest_polar_longitudinal_frequency_cm-1": 619, "lines": [{"frequency_cm-1": 65, "symmetry": "Bu", "relative_intensity": null, "raman_active": false, "kinetic_energy": "F 97%"}, {"frequency_cm-1": 69, "symmetry": "Eg", "relative_intensity": null, "raman_active": true, "kinetic_energy": "Ba 92%"}, {"frequency_cm-1": 89, "symmetry": "Eu (⊥ c)", "relative_intensity": 20, "raman_active": false, "kinetic_energy": "Ba 72%, F 16%"}, {"frequency_cm-1": 90, "symmetry": "Ag", "relative_intensity": null, "raman_active": true, "kinetic_energy": "Ba 90%"}, {"frequency_cm-1": 98, "symmetry": "Au (∥ c)", "relative_intensity": 14, "raman_active": false, "kinetic_energy": "Ba 64%, F 29%"}, {"frequency_cm-1": 101, "symmetry": "Eg", "relative_intensity": null, "raman_active": true, "kinetic_energy": "F 66%, Zr 26%"}, {"frequency_cm-1": 110, "symmetry": "Bg", "relative_intensity": null, "raman_active": true, "kinetic_energy": "F 73%, Zr 26%"}, {"frequency_cm-1": 115, "symmetry": "Au (∥ c)", "relative_intensity": 0, "raman_active": false, "kinetic_energy": "F 82%"}, {"frequency_cm-1": 117, "symmetry": "Bu", "relative_intensity": null, "raman_active": false, "kinetic_energy": "F 86%"}, {"frequency_cm-1": 138, "symmetry": "Eg", "relative_intensity": null, "raman_active": true, "kinetic_energy": "F 83%"}, {"frequency_cm-1": 147, "symmetry": "Bg", "relative_intensity": null, "raman_active": true, "kinetic_energy": "F 59%, Zr 41%"}, {"frequency_cm-1": 148, "symmetry": "Bu", "relative_intensity": null, "raman_active": false, "kinetic_energy": "F 68%, Zr 32%"}, {"frequency_cm-1": 148, "symmetry": "Ag", "relative_intensity": null, "raman_active": true, "kinetic_energy": "F 48%, Zr 46%"}, {"frequency_cm-1": 149, "symmetry": "Eu (⊥ c)", "relative_intensity": 4, "raman_active": false, "kinetic_energy": "F 86%"}, {"frequency_cm-1": 162, "symmetry": "Au (∥ c)", "relative_intensity": 0, "raman_active": false, "kinetic_energy": "F 98%"}, {"frequency_cm-1": 187, "symmetry": "Eu (⊥ c)", "relative_intensity": 6, "raman_active": false, "kinetic_energy": "F 80%, Zr 18%"}, {"frequency_cm-1": 193, "symmetry": "Bg", "relative_intensity": null, "raman_active": true, "kinetic_energy": "F 64%, Zr 27%"}, {"frequency_cm-1": 196, "symmetry": "Ag", "relative_intensity": null, "raman_active": true, "kinetic_energy": "F 80%, Zr 20%"}, {"frequency_cm-1": 196, "symmetry": "Bu", "relative_intensity": null, "raman_active": false, "kinetic_energy": "F 91%"}, {"frequency_cm-1": 203, "symmetry": "Eg", "relative_intensity": null, "raman_active": true, "kinetic_energy": "F 88%"}, {"frequency_cm-1": 210, "symmetry": "Eu (⊥ c)", "relative_intensity": 25, "raman_active": false, "kinetic_energy": "F 77%, Zr 21%"}, {"frequency_cm-1": 220, "symmetry": "Bg", "relative_intensity": null, "raman_active": true, "kinetic_energy": "F 87%"}, {"frequency_cm-1": 231, "symmetry": "Eu (⊥ c)", "relative_intensity": 100, "raman_active": false, "kinetic_energy": "F 57%, Zr 42%"}, {"frequency_cm-1": 233, "symmetry": "Eg", "relative_intensity": null, "raman_active": true, "kinetic_energy": "F 95%"}, {"frequency_cm-1": 243, "symmetry": "Ag", "relative_intensity": null, "raman_active": true, "kinetic_energy": "F 84%"}, {"frequency_cm-1": 252, "symmetry": "Bg", "relative_intensity": null, "raman_active": true, "kinetic_energy": "F 75%, Zr 20%"}, {"frequency_cm-1": 256, "symmetry": "Au (∥ c)", "relative_intensity": 14, "raman_active": false, "kinetic_energy": "F 89%", "motion": "stretches Zr–F"}, {"frequency_cm-1": 258, "symmetry": "Bu", "relative_intensity": null, "raman_active": false, "kinetic_energy": "F 97%"}, {"frequency_cm-1": 265, "symmetry": "Eu (⊥ c)", "relative_intensity": 20, "raman_active": false, "kinetic_energy": "F 63%, Zr 25%"}, {"frequency_cm-1": 267, "symmetry": "Eg", "relative_intensity": null, "raman_active": true, "kinetic_energy": "F 75%, Li 22%"}, {"frequency_cm-1": 270, "symmetry": "Bu", "relative_intensity": null, "raman_active": false, "kinetic_energy": "F 81%, Zr 19%"}, {"frequency_cm-1": 274, "symmetry": "Ag", "relative_intensity": null, "raman_active": true, "kinetic_energy": "F 52%, Zr 47%"}, {"frequency_cm-1": 276, "symmetry": "Au (∥ c)", "relative_intensity": 0, "raman_active": false, "kinetic_energy": "F 99%"}, {"frequency_cm-1": 287, "symmetry": "Au (∥ c)", "relative_intensity": 38, "raman_active": false, "kinetic_energy": "F 60%, Li 36%"}, {"frequency_cm-1": 289, "symmetry": "Eg", "relative_intensity": null, "raman_active": true, "kinetic_energy": "F 80%", "motion": "stretches Zr–F"}, {"frequency_cm-1": 303, "symmetry": "Ag", "relative_intensity": null, "raman_active": true, "kinetic_energy": "F 77%, Zr 23%"}, {"frequency_cm-1": 311, "symmetry": "Eu (⊥ c)", "relative_intensity": 2, "raman_active": false, "kinetic_energy": "F 93%"}, {"frequency_cm-1": 326, "symmetry": "Bg", "relative_intensity": null, "raman_active": true, "kinetic_energy": "F 47%, Li 37%, Zr 16%", "motion": "stretches Li–F"}, {"frequency_cm-1": 333, "symmetry": "Ag", "relative_intensity": null, "raman_active": true, "kinetic_energy": "F 97%", "motion": "stretches Zr–F"}, {"frequency_cm-1": 347, "symmetry": "Ag", "relative_intensity": null, "raman_active": true, "kinetic_energy": "F 92%"}, {"frequency_cm-1": 348, "symmetry": "Au (∥ c)", "relative_intensity": 2, "raman_active": false, "kinetic_energy": "F 95%"}, {"frequency_cm-1": 358, "symmetry": "Eu (⊥ c)", "relative_intensity": 64, "raman_active": false, "kinetic_energy": "Li 52%, F 47%", "motion": "stretches Li–F"}, {"frequency_cm-1": 364, "symmetry": "Bu", "relative_intensity": null, "raman_active": false, "kinetic_energy": "F 100%"}, {"frequency_cm-1": 364, "symmetry": "Bg", "relative_intensity": null, "raman_active": true, "kinetic_energy": "F 53%, Li 33%"}, {"frequency_cm-1": 372, "symmetry": "Au (∥ c)", "relative_intensity": 11, "raman_active": false, "kinetic_energy": "F 82%, Li 18%"}, {"frequency_cm-1": 378, "symmetry": "Eg", "relative_intensity": null, "raman_active": true, "kinetic_energy": "F 59%, Li 40%", "motion": "stretches Li–F"}, {"frequency_cm-1": 390, "symmetry": "Eg", "relative_intensity": null, "raman_active": true, "kinetic_energy": "F 91%", "motion": "stretches Zr–F"}, {"frequency_cm-1": 391, "symmetry": "Eu (⊥ c)", "relative_intensity": 17, "raman_active": false, "kinetic_energy": "F 81%, Li 16%", "motion": "stretches Zr–F"}, {"frequency_cm-1": 396, "symmetry": "Bg", "relative_intensity": null, "raman_active": true, "kinetic_energy": "F 69%, Zr 23%", "motion": "stretches Zr–F"}, {"frequency_cm-1": 402, "symmetry": "Au (∥ c)", "relative_intensity": 0, "raman_active": false, "kinetic_energy": "F 64%, Li 20%, Zr 15%"}, {"frequency_cm-1": 414, "symmetry": "Eu (⊥ c)", "relative_intensity": 51, "raman_active": false, "kinetic_energy": "F 87%", "motion": "stretches Zr–F"}, {"frequency_cm-1": 415, "symmetry": "Bu", "relative_intensity": null, "raman_active": false, "kinetic_energy": "F 100%", "motion": "stretches Zr–F"}, {"frequency_cm-1": 440, "symmetry": "Bg", "relative_intensity": null, "raman_active": true, "kinetic_energy": "F 96%", "motion": "stretches Zr–F"}, {"frequency_cm-1": 444, "symmetry": "Au (∥ c)", "relative_intensity": 84, "raman_active": false, "kinetic_energy": "F 65%, Zr 33%", "motion": "stretches Zr–F"}, {"frequency_cm-1": 446, "symmetry": "Ag", "relative_intensity": null, "raman_active": true, "kinetic_energy": "F 92%", "motion": "stretches Zr–F"}, {"frequency_cm-1": 459, "symmetry": "Eu (⊥ c)", "relative_intensity": 9, "raman_active": false, "kinetic_energy": "F 96%", "motion": "stretches Zr–F"}, {"frequency_cm-1": 466, "symmetry": "Bg", "relative_intensity": null, "raman_active": true, "kinetic_energy": "F 89%", "motion": "stretches Zr–F"}, {"frequency_cm-1": 469, "symmetry": "Ag", "relative_intensity": null, "raman_active": true, "kinetic_energy": "F 92%", "motion": "stretches Zr–F"}, {"frequency_cm-1": 475, "symmetry": "Bu", "relative_intensity": null, "raman_active": false, "kinetic_energy": "F 81%, Zr 19%", "motion": "stretches Zr–F"}, {"frequency_cm-1": 479, "symmetry": "Eg", "relative_intensity": null, "raman_active": true, "kinetic_energy": "F 59%, Zr 27%", "motion": "stretches Zr–F"}, {"frequency_cm-1": 502, "symmetry": "Eu (⊥ c)", "relative_intensity": 68, "raman_active": false, "kinetic_energy": "F 82%, Zr 17%", "motion": "stretches Zr–F"}, {"frequency_cm-1": 550, "symmetry": "Ag", "relative_intensity": null, "raman_active": true, "kinetic_energy": "F 86%", "motion": "stretches Zr–F"}, {"frequency_cm-1": 572, "symmetry": "Bg", "relative_intensity": null, "raman_active": true, "kinetic_energy": "F 89%", "motion": "stretches Zr–F"}, {"frequency_cm-1": 586, "symmetry": "Eu (⊥ c)", "relative_intensity": 16, "raman_active": false, "kinetic_energy": "F 96%", "motion": "stretches Zr–F"}]}, "structure": {"cell": {"a": 8.182, "c": 11.259}, "sites": [["Li", "4d", 0, 0.5, 0.25], ["Ba", "4e", 0, 0, 0.1943], ["Zr", "8h", 0.2145, 0.3618, 0], ["F", "4c", 0, 0.5, 0], ["F", "8h", 0.118, 0.8116, 0], ["F", "16i", 0.0726, 0.2062, 0.3951], ["F", "16i", 0.1104, 0.3246, 0.1642]], "relaxed_in": "r²SCAN", "starting_structure": "a measured one from the Crystallography Open Database"}, "ground_state": {"method": "r²SCAN", "program": "dft", "energy_above_hull_meV_per_atom": 0, "magnetic_order": "none"}, "notes_on_the_results": {"notes": ["The second strongest line, at 444 cm⁻¹, is 84% as strong as the strongest, so a small error could make them change places.", "The Born charges, as means over directions and each element's atoms, are 1.15 for Li, 2.75 for Ba, 4.73 for Zr and −1.22 for F. A line's dipole needn't follow from the mean Born charges, since their principal values run from −2.76 to −0.58 for F."]}, "run_times": {"this_property": ["r²SCAN DFPT Γ-point phonons, permittivity and Born charges with their ground state (30 atoms, 3×3×3 k-mesh, further k-points of its own for the field's response): 70 s on 16 vCPUs (Intel Xeon)."]}}